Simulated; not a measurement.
{"formula": "BaTeO4", "space_group": "P2_1/c", "property": "Seebeck coefficient against doping and temperature", "of": {"carriers": "holes"}, "method": {"name": "Boltzmann equation at a constant relaxation time, on r²SCAN's bands with spin–orbit coupling", "program": "The DFT code and BoltzTraP2 26.3.1", "known_error": "In our only tests with gaps over 1 eV in r²SCAN, on three oxides and TiCoSb, whose gaps reach 2.2 eV, it fell short of all 14 measured coefficients, typically by a third. Our checks add no k-points between the lines that a note describes, so a value can occasionally be off by several times what they show, above all where many bands cross near an edge, as in a supercell."}, "notes": ["Each mass is that of one parabolic band with as many holes and the same conductivity or Seebeck coefficient.", "The values without an axis are for grains of all orientations side by side. In so low a symmetry the axes are the conductivity's principal ones, which are found anew at each doping and temperature.", "While one sign of carrier conducts, the coefficient depends on how the relaxation time changes with energy, and not on its length. The second set of values has scattering in proportion to the density of states, which in doped crystals missed measurements by more, nearly always falling short, and sometimes had the wrong sign.", "Doping only moves the Fermi level in the static crystal's bands, which is crude at 10²¹ per cm³. Phonon drag and polarons are left out, and whether the crystal can be so doped or so heated isn't calculated.", "The remaining notes are on the crystal's structure and ground state.", "The gap in r²SCAN is typically 20 to 30% too narrow, by our tests."], "caution": "Some of these results are doubtful; see the notes after them.", "values": {"net_doping_per_cm3": [1e+18, 1e+19, 1e+20, 1e+21], "seebeck_coefficient_microvolt_per_K": {"300 K": [632, 436, 251, 126], "600 K": [768, 570, 374, 194], "900 K": [813, 615, 417, 222]}, "seebeck_coefficient_with_scattering_by_density_of_states_microvolt_per_K": {"300 K": [539, 342, 155, 32], "600 K": [663, 465, 270, 104], "900 K": [734, 536, 339, 155]}, "seebeck_coefficient_by_axis_microvolt_per_K": {"best conducting": {"300 K": [632, 436, 253, 139], "600 K": [779, 581, 386, 204], "900 K": [820, 622, 424, 228]}, "second": {"300 K": [646, 449, 265, 136], "600 K": [781, 583, 387, 204], "900 K": [822, 624, 426, 230]}, "third": {"300 K": [613, 415, 222, 48], "600 K": [692, 494, 296, 105], "900 K": [739, 541, 342, 147]}}, "conductivity_over_relaxation_time_1e18_per_ohm_m_s": {"300 K": [0.0099, 0.098, 0.93, 7.2], "600 K": [0.0068, 0.068, 0.67, 6.0], "900 K": [0.0052, 0.052, 0.52, 4.8]}, "conductivity_over_relaxation_time_by_axis_1e18_per_ohm_m_s": {"best conducting": {"300 K": [0.014, 0.14, 1.4, 11], "600 K": [0.011, 0.11, 1.1, 9.8], "900 K": [0.0085, 0.085, 0.85, 8.0]}, "second": {"300 K": [0.009, 0.09, 0.86, 7.6], "600 K": [0.007, 0.07, 0.7, 6.5], "900 K": [0.0056, 0.056, 0.56, 5.3]}, "third": {"300 K": [0.0061, 0.061, 0.56, 2.9], "600 K": [0.0028, 0.028, 0.27, 1.8], "900 K": [0.0015, 0.015, 0.14, 1.1]}}, "fermi_level_below_the_valence_band_top_eV": {"300 K": [-0.12, -0.06, 0.0, 0.09], "600 K": [-0.32, -0.2, -0.08, 0.05], "900 K": [-0.55, -0.37, -0.19, 0.0]}, "conductivity_mass_in_electron_masses": {"300 K": [2.9, 2.9, 3.0, 3.9], "600 K": [4.1, 4.1, 4.2, 4.7], "900 K": [5.4, 5.4, 5.5, 5.9]}, "seebeck_mass_in_electron_masses": {"300 K": [2.9, 3.0, 3.2, 4.8], "600 K": [4.2, 4.2, 4.3, 4.6], "900 K": [4.0, 4.0, 4.0, 3.9]}, "highest_power_factor_over_relaxation_time_1e10_W_per_m_K2_s": {"300 K": 12, "600 K": 23, "900 K": 24}, "doping_at_that_power_factor_per_cm3": {"300 K": 1e+21, "600 K": 1e+21, "900 K": 1e+21}, "seebeck_coefficient_at_that_power_factor_microvolt_per_K": {"300 K": 126, "600 K": 194, "900 K": 222}, "gap_of_these_bands_eV": 3.11}, "structure": {"cell": {"a": 5.957, "b": 5.045, "c": 14.485, "beta": 110.81}, "sites": [["Ba", "4e", 0.1523, 0.1885, 0.1619], ["Te", "4e", 0.4163, 0.2492, 0.4329], ["O", "4e", 0.1089, 0.1438, 0.3529], ["O", "4e", 0.286, 0.5687, 0.4744], ["O", "4e", 0.3912, 0.0746, 0.5537], ["O", "4e", 0.4911, 0.1303, 0.827]], "relaxed_in": "r²SCAN", "starting_structure": "a measured one from the Crystallography Open Database"}, "ground_state": {"method": "r²SCAN", "program": "dft", "energy_above_hull_meV_per_atom": 0, "magnetic_order": "none"}, "notes_on_the_results": {"notes": ["The bands have a gap of 3.11 eV, against a gap of 3.10 eV without spin–orbit coupling.", "The sums count the calculated bands' states within 1.2 eV of the band edges, with BoltzTraP2's limit on the Fermi function's argument (fd._FD_XMAX) set to 60. For the second set, our script finds the mean squared velocity at each energy in bins of 0.005 meV, on up to eight randomly shifted k-meshes.", "BoltzTraP2 interpolated the bands from 737 k-points that symmetry leaves distinct, and misses further points near the edges by about 1 meV. The crystal's lattice planes lie up to 13.5 Å apart, so each k-point near a band edge was put on a line of 16 across the zone, at right angles to those planes. As a check, the sums were repeated with lines of half as many, and with a Fourier series that is smoother from one line to the next, each time with other random shifts. That changes the given tables of Seebeck coefficients and conductivities by 2% or less, with a coefficient's size taken as at least 86 μV/K and at most 500.", "The highest power factor is sought among the dopings of 10¹⁷ to 10²¹ per cm³ that give the coefficient the carriers' own sign, and leave the Fermi level within 0.5 eV of the gap. At 300, 600 and 900 K it is still rising at one of those limits."]}, "run_times": {"this_property": ["r²SCAN+SOC single point with band energies, 3 runs (24 atoms, 24 k-points): from 32 s (bands at 33 k-points) to 61 s (bands at 89 k-points) on 16 vCPUs (AMD EPYC), summing to 2.1 min.", "r²SCAN+SOC single point with band energies, 3 runs (24 atoms, 24 k-points): from 97 s (bands at 201 k-points) to 6.3 min (bands at 202 k-points) on 16 vCPUs, summing to 9.7 min.", "BoltzTraP2, band interpolation and Boltzmann transport, 3 runs (24 atoms, 18 bands): from 22 s (373 irreducible k-points) to 39 s (737 irreducible k-points) on 4 vCPUs (Intel Xeon), summing to 98 s.", "Together these used 3.3 vCPU-hours."]}}